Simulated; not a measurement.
{"formula": "Ba6SnNb4O18", "space_group": "R-3m", "property": "elastic stiffness", "method": {"name": "r²SCAN, from the stresses under strains of about 1% with the atoms relaxed, at 0 K", "program": "dft", "known_error": "In our tests of r²SCAN on semiconductors and insulators without moments, the bulk modulus was typically 6% from the measured one (167 crystals), and the shear modulus 4%, mostly too high (57)."}, "notes": ["The constants are the independent ones, in Voigt's notation, with x along a and y in the plane of a and b.", "The first three moduli are a polycrystal's, as Hill's means of Reuss's and Voigt's bounds, and they give the sound speeds and the Debye temperature. The hydrostatic bulk modulus is a single crystal's, in the limit of zero pressure. The minimum conductivity is Cahill's estimate of what vibrations alone would carry in the same solid fully disordered, at high temperature, and isn't the crystal's.", "An elastically stable crystal can still have unstable vibrations.", "The values leave out spin–orbit coupling.", "The remaining notes are on the crystal's structure and ground state.", "In a wide-gap oxide of Ti, V, Nb, Ta, Mo or W, the gap in r²SCAN is typically 0 to 15% below the measured edge of absorption, by our tests."], "structure": {"cell": {"a": 5.816, "c": 42.607}, "sites": [["Ba", "6c", 0, 0, 0.086], ["Ba", "6c", 0, 0, 0.1864], ["Ba", "6c", 0, 0, 0.3614], ["Sn", "3a", 0, 0, 0], ["Nb", "6c", 0, 0, 0.2762], ["Nb", "6c", 0, 0, 0.4492], ["O", "18h", 0.1635, 0.8365, 0.6944], ["O", "18h", 0.1636, 0.8364, 0.2521], ["O", "18h", 0.1634, 0.8366, 0.5313]], "relaxed_in": "r²SCAN", "starting_structure": "a calculated one from the Materials Cloud three-dimensional crystals database, as copied in the data set Massive Atomic Diversity"}, "values": {"bulk_modulus_GPa": 127, "shear_modulus_GPa": 66.3, "young_modulus_GPa": 169, "poisson_ratio": 0.28, "elastically_stable": true, "elastic_constants_GPa": {"C11": 246, "C12": 83.1, "C13": 72.5, "C33": 202, "C44": 54.4, "C14": -16.3}, "density_g_per_cm3": 6.39, "hydrostatic_bulk_modulus_GPa": 126, "bulk_modulus_bounds_GPa": [126, 128], "shear_modulus_bounds_GPa": [63.4, 69.2], "universal_anisotropy_index": 0.47, "bulk_over_shear_modulus": 1.92, "young_moduli_along_x_y_z_GPa": [198, 198, 170], "linear_compressibilities_along_x_y_z_per_TPa": [2.31, 2.31, 3.3], "longitudinal_sound_speed_km_per_s": 5.8, "transverse_sound_speed_km_per_s": 3.22, "mean_sound_speed_km_per_s": 3.59, "debye_temperature_K": 439, "minimum_lattice_thermal_conductivity_W_per_m_K": 1.2}, "ground_state": {"method": "r²SCAN", "program": "dft", "energy_above_hull_meV_per_atom": 0, "magnetic_order": "none"}, "run_times": {"this_property": ["r²SCAN relaxation in a fixed cell for the elastic constants, 5 runs (29 atoms, 50 k-points): from 21 s (6 steps) to 41 s (8 steps) on 16 vCPUs, summing to 2.6 min."]}}